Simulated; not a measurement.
{"formula": "Pd6PtCu", "space_group": "P4/mmm", "property": "relaxed structure and formation energy", "method": {"name": "r²SCAN", "program": "dft", "known_error": "On alloys and other crystals with few anions or none in our tests, it missed measured formation enthalpies by 0.05 eV per atom and volumes by 1.5% on average. Its competing phases and elements may have used any of our builds. Put on one zero, their energies agreed within 0.13 meV per atom in nine of ten, but about one magnetic run in fifty ended in another state."}, "notes": ["A learned potential took the relaxation's first steps, and DFT finished it. No distortion of lower symmetry was looked for, except any that an order of spins or orbitals brings, so the crystal may be unstable against one.", "The values with spin–orbit coupling rest on a further run, with no atom moved and the spins started along c. All the others leave it out.", "The hull is built from a list of measured and predicted phases of these elements, in the same method. Most of those were relaxed by a learned potential and then loosely by DFT, which in a few left the potential's cell as it was.", "In our tests the cohesive energies of 22 transition metals missed by 0.4 eV per atom on average, and a compound carries its elements' errors in proportion.", "The states at the Fermi level are averaged over about 0.1 eV.", "A label such as Pd1 counts that element's sites, in the structure's order.", "The formation energy is relative to fcc Pd (ferromagnetic in r²SCAN, unlike the real metal; the moments lower that metal by about 10 meV per Pd atom), fcc Pt and fcc Cu.", "The magnetic orders were compared without spin–orbit coupling, which is strong on Pt, and can change which is lowest."], "caution": "Some of these results are doubtful; see the notes after them.", "values": {"formation_energy_eV_per_atom": -0.034, "energy_above_hull_meV_per_atom": 17, "cohesive_energy_eV_per_atom": 4.31, "band_gap_eV": 0.0, "states_at_fermi_level_per_eV_per_atom": 1.22, "unenhanced_sommerfeld_coefficient_mJ_per_K2_per_mol_of_atoms": 2.87, "density_g_per_cm3": 12.76, "volume_Å3_per_atom": 14.6, "magnetic_order": "ferromagnetic", "kind_of_order_is_decided_in_this_method": true, "net_moment_μB_per_formula_unit": 2.22, "formation_energy_with_spin_orbit_eV_per_atom": -0.038, "band_gap_with_spin_orbit_eV": 0.0, "states_at_fermi_level_with_spin_orbit_per_eV_per_atom": 1.32, "dimensions_of_bonding": 3, "is_polar": false, "nearest_neighbours_Å": {"Pd–Cu": 2.71, "Pd–Pd": 2.71, "Pd–Pt": 2.74}, "neighbours": {"Pd1": "4 Pt at 2.74 Å and 8 Pd at 2.78 Å [cuboctahedron]", "Pd2": "8 Pd at 2.71 Å and 4 Cu at 2.74 Å [cuboctahedron]", "Pd3": "8 Pd (2 at 2.71, 4 at 2.74 and 2 at 2.78 Å), 2 Cu at 2.71 Å and 2 Pt at 2.78 Å [cuboctahedron]", "Pt": "12 Pd (4 at 2.74 and 8 at 2.78 Å) [cuboctahedron]", "Cu": "12 Pd (8 at 2.71 and 4 at 2.74 Å) [cuboctahedron]"}, "shortest_distances_of_other_pairs_Å": {"Pt–Pt": 3.88, "Cu–Cu": 3.88, "Pt–Cu": 3.88}, "lowest_mixture_of_other_formulas": [{"formula": "Pd2PtCu", "space_group": "Cmmm", "share_of_atoms": 0.5, "formation_energy_eV_per_atom": -0.102, "structure_is_from": "Alexandria"}, {"formula": "Pd", "share_of_atoms": 0.5}], "energy_above_that_mixture_meV_per_atom": 16}, "structure": {"cell": {"a": 3.878, "c": 7.763}, "sites": [["Pd", "1a", 0, 0, 0], ["Pd", "1b", 0, 0, 0.5], ["Pd", "4i", 0, 0.5, 0.2563], ["Pt", "1c", 0.5, 0.5, 0], ["Cu", "1d", 0.5, 0.5, 0.5]], "relaxed_in": "r²SCAN", "before_relaxation": {"source": "a calculated one from the Alexandria database", "space_group": "P4/mmm", "cell": {"a": 3.921, "c": 7.847}, "sites": [["Pd", "1a", 0, 0, 0], ["Pd", "1b", 0, 0, 0.5], ["Pd", "4i", 0, 0.5, 0.256], ["Pt", "1c", 0.5, 0.5, 0], ["Cu", "1d", 0.5, 0.5, 0.5]]}}, "notes_on_the_results": {"notes": ["The crystal lies 17 meV per atom above another structure of this formula, one from OQMD in space group Fm-3m. That structure has a formation energy of −0.051 eV per atom and 14.6 Å³ per atom, and is listed with 8 atoms in its primitive cell. On its own mesh of k-points, that structure's gap is zero in r²SCAN.", "DFT often gives a metal weak moments that the real one lacks, so this one's may not be real.", "Spin–orbit coupling takes its largest spin moment from 0.35 to 0.24 μB."]}, "run_times": {"relaxation_and_ground_state": ["The learned potential PET-MAD, first guess at the structure, which DFT may not use (8 atoms): 10 s on 4 vCPUs (Intel Xeon).", "r²SCAN single point, 13 runs (8 atoms): from 6 s (294 k-points, light settings) to 27 s (810 k-points, spin-polarised) on 4 vCPUs (AMD EPYC), summing to 2.6 min.", "r²SCAN relaxation, 3 runs (8 atoms): from 10 s (810 k-points, 6 steps) to 17 s (810 k-points, spin-polarised, 4 steps) on 16 vCPUs (AMD EPYC), summing to 39 s.", "r²SCAN single point with band energies (8 atoms, 810 k-points, bands at 175 k-points, spin-polarised): 16 s on 16 vCPUs (AMD EPYC).", "r²SCAN single point with density of states (8 atoms, 216 k-points, 1,728-point k-mesh for the density of states, spin-polarised): 14 s on 16 vCPUs (AMD EPYC).", "r²SCAN+SOC single point with density of states (8 atoms, 216 k-points, 1,728-point k-mesh for the density of states): 35 s on 16 vCPUs (AMD EPYC).", "Together these used 39 vCPU-minutes."]}}